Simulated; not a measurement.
{"formula": "Sc3CrO6", "space_group": "R-3", "property": "the optical frequencies, with the atoms that move in each", "method": {"name": "lattice dynamics at Γ, starting from the crystal as relaxed in HSEsol", "program": "our DFT code", "run_in": "HSEsol", "as_run": ["Our DFT code calculated the vibrations at Γ by perturbation theory in HSEsol, for the relaxed crystal, in its magnetic order and averaged over that order's domains. The force constants come from a coarser k-mesh than usual, on which soft polar vibrations come out too soft."], "in_general": "The harmonic frequencies at the zone centre of the primitive cell are calculated in the ground state's own method and magnetic order, for a metal or an insulator. They leave out the longitudinal shift, anharmonicity and the rest of the zone, so they can't show that a crystal is stable. Against 15 or more crystals' measurements, r²SCAN's and HSE06's highest frequency was typically 2 or 3% off, more if soft. Our DFT code gives the force constants, or VASP the forces on displaced atoms, from which our own scripts take them. The scripts impose the crystal's symmetry and the acoustic sum rule, and find the modes."}, "notes": ["Our DFT code calculated the vibrations at Γ by perturbation theory in HSEsol, for the relaxed crystal, in its magnetic order and averaged over that order's domains. The force constants come from a coarser k-mesh than usual, on which soft polar vibrations come out too soft."], "values": {"lowest_optical_vibration_at_Γ_in_cm⁻¹": 171, "highest_vibration_at_Γ_without_the_longitudinal_shift_in_cm⁻¹": 723}, "structure": {"cell": {"a": 8.69, "c": 10.131}, "sites": [["Sc", "18f", 0.0428, 0.2674, 0.2049], ["Cr", "3a", 0, 0, 0], ["Cr", "3b", 0, 0, 0.5], ["O", "18f", 0.025, 0.2085, 0.4012], ["O", "18f", 0.0275, 0.1866, 0.8789]], "relaxed_in": "HSEsol", "starting_structure": "a calculated one from the Alexandria database"}, "notes_on_the_results": {"notes": ["Optical vibrations at Γ in cm⁻¹, each with the element that has the largest share of its kinetic energy: 171 (×2, 58% Sc), 181 (51% Sc), 224 (90% Sc), 232 (×2, 41% Cr), 245 (×2, 87% Sc), 256 (65% Sc), 263 (92% Sc), 283 (×2, 51% O), 299 (61% Cr), 327 (×2, 62% O), 330 (×2, 40% O), 339 (73% O), 343 (×2, 45% Sc), 347 (55% Sc), 364 (65% O), 376 (×2, 56% O), 384 (×2, 68% O), 399 (88% O), 403 (×2, 69% Sc), 417 (92% O), 420 (×2, 67% O), 421 (73% O), 437 (×2, 86% O), 437 (65% O), 450 (×2, 59% O), 450 (82% O), 462 (97% O), 490 (×2, 77% O), 493 (60% O), 529 (×2, 94% O), 552 (73% O), 555 (×2, 89% O), 587 (×2, 99% O), 619 (96% O), 655 (×2, 90% O), 658 (×2, 97% O), 686 (96% O), 723 (97% O). In a polar crystal these are the transverse frequencies.", "Each element's frequency in cm⁻¹, if one of its atoms moved in every primitive cell, all in step, with the other atoms held, as a root mean square over sites and directions: Sc 320, Cr 358 and O 481. The root mean square of all the frequencies at Γ, with the three acoustic ones as zero, is 427 cm⁻¹."]}, "run_times": {"this_calculation": ["Our DFT code, HSEsol DFPT Γ-point phonons with their ground state (40 atoms, 2×2×2 k-mesh, spin-polarised): 2.7 h on 32 vCPUs (AMD EPYC)."]}}